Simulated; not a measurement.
{"material": "A free film of polar orthorhombic (Pca2₁) Hf0.5Zr0.5O2 with (101) faces, 6 layers of cations thick, at its crystal's own lattice, with 1 × (F⁻ added on the polarisation's positive face and O replaced by F on its negative one) in the cell", "series": ["A free film of polar orthorhombic (Pca2₁) Hf0.5Zr0.5O2 with (101) faces, at its crystal's own lattice, with 1 × (F⁻ added on the polarisation's positive face and O replaced by F on its negative one) in the cell. What changes is the thickness.", "A free film of polar orthorhombic (Pca2₁) Hf0.5Zr0.5O2 with (101) faces, 6 layers of cations thick, at its crystal's own lattice. What changes is what cancels the polarisation's bound charge.", "A free film of a compound in the phase polar orthorhombic (Pca2₁) with (101) faces, 6 layers of cations thick, at its crystal's own lattice, with 1 × (F⁻ added on the polarisation's positive face and O replaced by F on its negative one) in the cell. What changes is the compound."], "method": "Plane-wave PAW DFT in VASP 6.6.1, with static nuclei and a 600 eV cutoff, on a neutral periodic film of Zr6Hf6O23F2 with 14 Å of vacuum and a dipole correction. It was cut from the crystal's r²SCAN+rVV10 structure (indexed on a cell of 5.248, 5.039 and 5.061 Å at 90.0°, 90.2° and 90.0°), with a face of 5.039 × 7.304 Å at 90.0°. Hf and Zr fill alternate planes, which cross the film. Energies are on a 2×1 k-mesh that is shifted off Γ. Levels are on a 2×2 one with Γ, which can miss a band's edge, and so are HSE06's energies, as differences from r²SCAN+rVV10's. One-shot HSE06 is HSE06's energy and levels on r²SCAN+rVV10's orbitals, without self-consistency. There is no vibrational energy, substrate or electrode. The learned potential PET-MAD, with an electrostatic term of ours, relaxed 768 arrangements of a face on 1 cut of the crystal, with the inside held, and then 46 whole films. It also relaxed 1 start made from the forms that like films take at another thickness or strain, in a smaller cell or in a like compound, or from its own with Hf and Zr exchanged. With steps from PET-MAD, r²SCAN+rVV10 relaxed 3 structures, and this is the lowest that keeps the phase. The others ended +0.04 and +0.07 eV from it. No larger cell was searched, and no other phase unless this film or a like one fell into it. Every atom was free, with no symmetry. The other functionals' values are single points on that structure and on its crystal's. By our own marks, a film keeps its phase if at most a twentieth of its middle layers' bonds break, as few are new, and as vectors they lie within 0.35 Å of the crystal's on average. A bond that moves by over 1.2 Å counts as broken.", "known_errors": ["We have no measured energy for this sort of ending.", "The crystals' ionisation energies in HSE06, one-shot or self-consistent, against 9 from photoemission on oxides and GaN: 7% off on average (our mark is 10%), and 3 are too large in size; the changes between them are 71% off (mark 50%), and 24 of 27 go the right way. This missed our marks.", "A search with twice the effort, from another seed, found a lower form, by over 0.02 J/m², in 3 of 34 films with an ending or moved ions that keep their phase. The largest gain was 0.09 J/m², or 8% of their mean surface energy.", "The records give the forms so found, but a film with no such start may have missed as much.", "In PBEsol, Quantum ESPRESSO's energies for each area differ from VASP's by 1.1% on average, in 82 of our bare films.", "On average over the 306 of our bare Hf0.5Zr0.5O2 films that had both, one-shot HSE06 differs from self-consistent HSE06 by 0.2% in the energy for each area, +0.05 eV (+0.6%) in the ionisation energy and +0.13 eV (+2.4%) in the gap."], "doubts": ["Some of these results are doubtful; see the notes after them."], "thickness_at_the_crystal's_density_nm": 1.09, "r²SCAN+rVV10_phase": "Of the 53 bonds that its middle has as cut, it has broken 0, and it has made 0 new. As vectors they lie 0.12 Å from the crystal's. The coordination there is 6.8. So it keeps its phase.", "energies": {"about": "The film's energy over that of its crystal and the gases, for the area of its two faces, so it's their mean. The cell takes up 2 HF and gives off 1 H2O, as free molecules at 0 K.", "surface_energy_J_per_m2": {"r²SCAN+rVV10": 1.27, "r²SCAN": 1.031, "PBEsol": 0.974, "LDA": 1.176, "one-shot HSE06": 0.931, "HSE06": 0.928, "spread_as_percent_of_the_main_value": 27}, "the_compound's_usual_phase": "monoclinic (P2₁/c)", "the_film's_energy_over_that_phase's_crystal_and_the_gases_meV_per_cation": {"r²SCAN+rVV10": 524.8, "r²SCAN": 449.4, "PBEsol": 428.1, "LDA": 493.4, "one-shot HSE06": 422.5, "HSE06": 421.6}, "its_own_crystal's_part_of_that_meV_per_cation": {"r²SCAN+rVV10": 38.7, "r²SCAN": 54.6, "PBEsol": 55.2, "LDA": 43.3, "one-shot HSE06": 66.1, "HSE06": 66.5}, "energy_of_the_change_from_the_bare_film_eV": {"for": "each pair of charges", "r²SCAN+rVV10": -4.019, "r²SCAN": -3.826, "PBEsol": -3.78, "LDA": -4.243, "one-shot HSE06": -3.563, "HSE06": -3.559, "methods_agree_on_the_sign": "yes"}}, "r²SCAN+rVV10_stress": {"about": "The film's stress beyond its crystal's, as the mean of its two faces. It's positive where a face would shrink, and x is along the cell's first axis.", "surface_stress_N_per_m": {"xx": -0.24, "yy": 2.84, "xy": 0.08}}, "r²SCAN+rVV10_polarisation": {"the_crystal's_bound_charge_by_formal_charges": "0.87 e on each face of the cell (38 μC/cm²), positive on the bottom", "opposite_charge_of_the_moved_ions_e": 1, "cations'_mean_shift_against_the_anions_along_x_y_and_the_normal_A": {"in_the_crystal": [0.0, -0.211, -0.197], "in_the_film's_middle": [-0.004, -0.21, -0.222]}, "about_that_shift": "The film's is the crystal's, plus the mean change in each middle cation's offset from the centre of the 8 anions that are its nearest in the unstrained crystal.", "that_shift_in_the_middle_along_the_crystal's_as_percent_of_it": 106}, "levels_eV": {"the_top's_vacuum_over_the_bottom's": {"r²SCAN+rVV10": 0.33, "r²SCAN": 0.33, "PBEsol": 0.32, "LDA": 0.32, "HSE06": 0.29}, "about_the_edges": "Against the vacuum beside each face. The film's own edges are its last filled and first empty levels, wherever in the film they lie. The crystal's edges are those of the bulk, placed by the mean potential at the middle layers' cations, so they leave out surface states and confinement.", "the_film's_own_edges": {"r²SCAN+rVV10": {"top": {"ionisation_energy": 7.46, "electron_affinity": 3.33}, "bottom": {"ionisation_energy": 7.13, "electron_affinity": 3.01}, "gap": 4.12}, "one-shot HSE06": {"top": {"ionisation_energy": 8.2, "electron_affinity": 2.9}, "bottom": {"ionisation_energy": 7.88, "electron_affinity": 2.57}, "gap": 5.3}, "HSE06": {"top": {"ionisation_energy": 8.15, "electron_affinity": 2.99}, "bottom": {"ionisation_energy": 7.86, "electron_affinity": 2.69}, "gap": 5.16}}, "the_crystal's_edges": {"r²SCAN+rVV10": {"top": {"ionisation_energy": 7.6, "electron_affinity": 3.1}, "bottom": {"ionisation_energy": 7.28, "electron_affinity": 2.78}, "gap": 4.5}, "one-shot HSE06": {"top": {"ionisation_energy": 8.35, "electron_affinity": 2.63}, "bottom": {"ionisation_energy": 8.03, "electron_affinity": 2.31}, "gap": 5.72}, "HSE06": {"top": {"ionisation_energy": 8.32, "electron_affinity": 2.69}, "bottom": {"ionisation_energy": 8.03, "electron_affinity": 2.4}, "gap": 5.63}}, "change_in_the_crystal's_ionisation_energy_from_the_bare_film_as_the_faces'_mean": {"r²SCAN+rVV10": 0.44, "one-shot HSE06": 0.44, "HSE06": 0.44, "methods_agree_on_the_sign": "yes"}}, "r²SCAN+rVV10_structure": {"about": "Coordinations are Hoppe's effective ones, with their weighted bond lengths. An anion's charge is Bader's, with its hydrogens'. A face's anions are those down to 1.2 Å under its outer layer of cations.", "space_group_within_0.05_A": "P1", "its_cut_leaves_two_like_faces": false, "the_crystal": {"coordination": 6.8, "bond_A": 2.139, "bader_charge_e": 2.67, "anions": ["4 O on 3 cations at 2.11 Å, -1.33 e", "4 O on 4 cations at 2.18 Å, -1.34 e"]}, "layers_of_cations_from_the_top": {"coordination": [5.1, 6.6, 6.7, 6.8, 6.6, 5.1], "bond_A": [2.054, 2.138, 2.141, 2.139, 2.146, 2.054], "bader_charge_e": [2.62, 2.67, 2.67, 2.67, 2.66, 2.63]}, "spacings_between_them_A": [1.635, 1.947, 1.737, 1.898, 1.637], "their_changes_from_the_crystal's_percent": [-10.1, 7.1, -4.4, 4.4, -10.0], "each_face's_anions_and_any_foreign_ones_inside": {"top": ["1 F on 1 cation at 1.91 Å, -0.71 e", "4 O on 3 cations at 2.12 Å, -1.31 e"], "bottom": ["1 F on 1 cation at 1.93 Å, -0.73 e", "1 O on 2 cations at 2.01 Å, -1.27 e", "3 O on 3 cations at 2.13 Å, -1.31 e"]}, "cell_A": [[5.039, 0.0, 0.0], [0.0, 7.304, 0.0], [0.0, 0.0, 26.5]], "fractional_positions": {"F": "0.8065 0.7477 0.7356; 0.1069 0.0530 0.2644", "O": "0.4900 0.0214 0.6687; 0.5604 0.5242 0.6609; 0.9784 0.0555 0.6603; 0.0720 0.7317 0.6295; 0.9467 0.3526 0.5967; 0.4481 0.2499 0.5959; 0.5284 0.7852 0.5931; 0.9292 0.0066 0.5562; 0.5515 0.5093 0.5307; 0.0803 0.6321 0.5291; 0.4633 0.0296 0.5231; 0.0719 0.2686 0.4894; 0.4571 0.7682 0.4597; 0.9269 0.8965 0.4565; 0.5423 0.2864 0.4561; 0.9182 0.5402 0.4281; 0.4448 0.5405 0.3914; 0.5584 0.0257 0.3909; 0.0807 0.1612 0.3860; 0.0739 0.8117 0.3543; 0.9114 0.4816 0.3311; 0.4603 0.2917 0.3219; 0.5249 0.7885 0.3174", "Hf": "0.7376 0.7988 0.6661; 0.2451 0.9922 0.6033; 0.7344 0.2467 0.5293; 0.2651 0.5091 0.4657; 0.7384 0.7626 0.3915; 0.2955 0.0255 0.3275", "Zr": "0.7072 0.2593 0.6539; 0.2843 0.5303 0.5933; 0.7337 0.7857 0.5204; 0.2715 0.0410 0.4529; 0.7387 0.3079 0.3838; 0.2806 0.5567 0.3242"}}, "notes_on_the_results": {"doubts": ["The bare film that its change counts from is only metastable, 0.07 J/m² over one that has left the phase, in r²SCAN+rVV10."]}, "run_times": ["a crystal's r²SCAN+rVV10 relaxation in VASP, with steps from PET-MAD, 2 runs (12 atoms): 255 to 281 s each on 16 vCPUs (AMD EPYC, Intel Xeon).", "a search of the faces with the learned potential PET-MAD, 5 runs (36 to 37 atoms): 165 to 459 s each on 16 vCPUs (AMD EPYC, Intel Xeon).", "a film's r²SCAN+rVV10 relaxation in VASP, with steps from PET-MAD, 6 runs (36 to 37 atoms): 453 to 961 s each on 16 vCPUs (AMD EPYC, Intel Xeon).", "relaxations with the learned potential PET-MAD, 5 runs (36 to 37 atoms): 29 to 76 s each on 8 vCPUs (AMD EPYC, Intel Xeon).", "a film's single points in VASP, in r²SCAN+rVV10, r²SCAN, PBEsol and the LDA, with Bader's charges by critic2, 2 runs (36 to 37 atoms): 392 to 464 s each on 16 vCPUs (AMD EPYC).", "a film's one-shot HSE06 single point in VASP, after one in r²SCAN+rVV10, 2 runs (36 to 37 atoms): 466 to 752 s each on 16 vCPUs (AMD EPYC).", "a film's HSE06 single point in VASP, after one in r²SCAN+rVV10, 2 runs (36 to 37 atoms): 2,157 to 2,539 s each on 32 vCPUs (AMD EPYC, Intel Xeon).", "a crystal's single points in VASP, in r²SCAN+rVV10, r²SCAN, PBEsol and the LDA, with Bader's charges by critic2 (12 atoms): 143 s on 8 vCPUs (Intel Xeon).", "a crystal's one-shot HSE06 single point in VASP, after one in r²SCAN+rVV10, 3 runs (12 atoms): 174 to 288 s each on 8 vCPUs (AMD EPYC).", "a crystal's HSE06 single point in VASP, after one in r²SCAN+rVV10, 3 runs (12 atoms): 929 to 1,161 s each on 32 vCPUs (AMD EPYC).", "a crystal's single points in VASP, in r²SCAN+rVV10, r²SCAN, PBEsol and the LDA, with Bader's charges by critic2, 2 runs (12 atoms): 169 to 322 s each on 16 vCPUs (AMD EPYC).", "a molecule's r²SCAN+rVV10 relaxation in VASP, and its single points in the other functionals, 2 runs (2 to 3 atoms): 457 to 496 s each on 16 vCPUs (AMD EPYC)."]}